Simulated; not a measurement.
{"formula": "HfMoZn4", "space_group": "F-43m", "property": "plasma frequency and Fermi velocity", "method": {"name": "r²SCAN", "program": "The DFT code and BoltzTraP2 26.3.1", "known_error": "In our tests on 28 metals, its plasma frequencies missed the measured ones by 13% in the median and were mostly too high, most of all in the magnets Fe and FeSn, at 1.7 and 2.6 times the measured."}, "notes": ["BoltzTraP2 interpolated the bands from 84 irreducible k-points. The sums over the Fermi surface are at 300 K, without spin–orbit coupling. The plasma frequency is Drude's, unscreened. All electrons are taken to have one mean free path λ, which isn't calculated. Correlations that make electrons heavier are left out."], "structure": {"cell": {"a": 7.071}, "sites": [["Hf", "4a", 0, 0, 0], ["Mo", "4c", 0.25, 0.25, 0.25], ["Zn", "16e", 0.6244, 0.6244, 0.6244]], "relaxed_in": "r²SCAN", "starting_structure": "a calculated one from the Open Quantum Materials Database"}, "values": {"plasma_frequency_eV": 2.55, "rms_fermi_velocity_1e5_m_per_s": 3.04, "resistivity_times_mean_free_path_1e-16_ohm_m2": 24.4}, "ground_state": {"method": "r²SCAN", "program": "dft", "energy_above_hull_meV_per_atom": 0, "magnetic_order": "none"}, "notes_on_the_results": {"notes": ["On their own k-mesh, these sums have 0.40 states per eV and atom at the Fermi level."]}, "run_times": {"this_property": ["r²SCAN single point with band energies, 3 runs (6 atoms, 8×8×8 k-mesh): from 12 s (bands at 45 k-points) to 31 s (bands at 320 k-points) on 4 vCPUs (AMD EPYC), summing to 58 s.", "BoltzTraP2, band interpolation and Boltzmann transport, 2 runs (6 atoms, 4 bands): 4 s (45 irreducible k-points) and 4 s (84 irreducible k-points) on 4 vCPUs (Intel Xeon).", "Together these used 4.4 vCPU-minutes."]}}